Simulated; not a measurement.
{"material": "amorphous W₇₆La₂₄", "family": "amorphous metals", "design": {"base": "W", "second": "La", "second_percent": 24, "third": null, "third_percent": 0, "fourth": null, "fourth_percent": 0}, "nominal_atomic_percent": {"La": 24.0, "W": 76.0}, "method": "One cell of this glass, which learned potentials quenched from the melt and DFT then relaxed. One cell's values scatter about the glass's. So fast a quench leaves more disorder than a real glass has, and the composition may really crystallise or unmix. VASP then calculated the cells in r²SCAN at one k-point, without spin. A cell counts as relaxed if no force is over 0.15 eV/Å. For the moduli, our DFT code relaxed the atoms of this cell further, to a tolerance of 0.01 eV/Å, in r²SCAN at one k-point, at VASP's volume and with spin treated as in VASP. No atom moved by more than 0.06 Å. Our DFT code then relaxed the atoms again under each of six strains, at ±1%. A cell gives no moduli if an atom then moves by over 0.15 Å. One k-point is coarse for a metal, so a finer mesh could move the moduli either way. The moduli are Voigt's averages, an upper bound. Neighbours are counted within the mean of their solid-angle shells, and their means are over the atoms. The mean bond length is over all those pairs. The check against measurements used each kind of bond's median instead, and not this mean. The formation energy is from the elements' crystals and molecules, whose runs had their own cutoff and k-meshes, with no correction.", "check_against_measurements": {"summary": "Against measurements on amorphous metals, this method's mean error, and its root-mean-square error in a change, were: density 3% high and 9% (31 cases); Young's modulus 9% low and 17% (58 cases, and 2 with no value). Over amorphous materials of all sorts, they were 1% high and 2% for 50 bond lengths, and 1% high and 13% for 53 coordination numbers. No formation energy or thermal conductivity was compared. Magnetisations were compared almost only for alloys rich in Fe, Co and Ni. The spins start parallel, so a dilute alloy can keep a moment here and really be no ferromagnet, as Co₄₅Y₅₅ did, with 0.12 T. Moduli for which DFT relaxed the atoms under strain, as here, weren't compared with measurements. In those that were, a learned potential proposed how the atoms shift, which relaxes them less fully, and so gives stiffer values. So this record's method is probably further below measured moduli, on average, than that comparison shows.", "properties": {"density": {"bar": "missed, with an error in a change of 9%, against a bar of 5.5% and 80% for predicting no change", "least_change_taken_as_resolved": "10%"}, "Young's modulus": {"bar": "unchecked", "least_change_taken_as_resolved": "22%"}}}, "caution": "Some of these results are doubtful; see the notes after them.", "atoms_in_the_cell": {"La": 24, "W": 76}, "density_g_per_cm3": 13.517, "youngs_modulus_gpa": 82.308, "mean_coordination": 12.28, "mean_bond_length_angstrom": 3.118, "formation_energy_ev_per_atom": 0.534, "bulk_modulus_gpa": 104.354, "shear_modulus_gpa": 30.071, "failures": [], "structure_from_the_learned_potential": {"cubic_cell_side_angstrom": 12.973, "positions_angstrom": {"La": [[9.012, 9.013, 4.144], [11.904, 0.838, 11.617], [12.136, 8.088, 5.359], [8.103, 0.784, 4.0], [11.944, 3.364, 9.289], [5.173, 8.358, 4.119], [4.339, 10.962, 10.974], [8.785, 1.214, 10.537], [6.726, 10.985, 2.075], [11.765, 1.151, 2.792], [6.067, 1.055, 12.876], [6.488, 3.024, 2.25], [3.083, 3.185, 2.842], [12.166, 4.001, 0.758], [7.581, 10.678, 11.96], [2.341, 0.497, 0.801], [5.471, 6.157, 1.16], [2.409, 5.066, 9.351], [1.957, 6.387, 3.785], [2.807, 1.297, 10.611], [3.685, 4.093, 12.577], [1.189, 6.469, 0.466], [10.641, 2.521, 6.175], [2.976, 9.773, 0.989]], "W": [[9.035, 4.774, 7.415], [10.601, 12.033, 5.52], [12.477, 10.686, 7.32], [5.945, 8.39, 12.338], [7.858, 5.979, 3.263], [7.078, 4.028, 12.099], [7.35, 2.294, 7.485], [7.896, 6.82, 11.487], [5.509, 5.83, 10.38], [9.396, 7.481, 7.048], [6.957, 8.837, 6.959], [10.605, 11.503, 2.719], [4.254, 11.343, 5.053], [3.285, 8.164, 9.004], [7.066, 11.005, 5.595], [0.073, 11.251, 1.731], [6.863, 11.093, 8.577], [9.994, 6.31, 9.759], [3.866, 12.563, 8.075], [10.205, 9.507, 1.167], [4.411, 2.295, 7.842], [5.183, 5.158, 4.751], [0.949, 11.433, 11.858], [12.966, 0.575, 6.1], [4.672, 6.906, 7.167], [2.02, 10.595, 8.875], [9.955, 4.376, 11.638], [11.067, 8.702, 8.637], [8.04, 4.28, 9.719], [8.46, 8.836, 9.345], [10.035, 5.699, 5.053], [1.945, 6.442, 6.77], [11.173, 12.827, 8.159], [4.516, 10.032, 7.366], [9.715, 3.784, 3.076], [9.305, 12.898, 0.892], [5.853, 0.102, 6.429], [2.168, 9.115, 6.264], [5.493, 2.619, 5.28], [12.668, 9.155, 12.741], [7.299, 6.582, 8.563], [12.369, 7.218, 10.619], [9.248, 2.579, 0.684], [12.837, 11.034, 4.555], [11.75, 6.065, 7.771], [4.586, 0.407, 3.602], [8.54, 12.889, 7.412], [12.503, 8.825, 2.321], [12.207, 4.583, 3.654], [5.883, 4.526, 7.547], [5.847, 8.573, 9.642], [0.641, 8.134, 8.434], [2.053, 9.964, 3.799], [10.682, 6.579, 2.532], [3.154, 4.116, 6.157], [7.285, 6.459, 5.782], [1.925, 11.758, 6.36], [1.639, 8.744, 11.035], [8.231, 7.778, 1.099], [10.864, 6.856, 12.809], [9.875, 11.145, 9.648], [3.176, 1.164, 5.631], [3.81, 7.374, 11.601], [0.178, 4.564, 6.174], [7.795, 3.908, 5.142], [12.441, 10.364, 10.145], [1.654, 1.965, 7.576], [5.687, 3.068, 10.056], [10.163, 8.88, 11.377], [6.042, 0.507, 9.288], [8.799, 5.174, 0.871], [1.884, 12.738, 3.731], [9.431, 10.324, 7.109], [1.007, 2.577, 4.674], [0.713, 12.806, 8.932], [10.881, 11.382, 12.479]]}}, "structure_relaxed_by_dft": {"cubic_cell_side_angstrom": 12.858, "positions_angstrom": {"La": [[8.899, 8.944, 4.086], [11.963, 1.072, 11.575], [12.026, 8.038, 5.252], [8.118, 0.715, 3.843], [11.618, 3.177, 9.014], [5.152, 8.311, 3.957], [4.312, 10.868, 10.915], [8.686, 1.156, 10.546], [6.799, 10.95, 2.126], [11.803, 1.175, 2.735], [5.98, 1.04, 0.05], [6.346, 3.08, 2.323], [2.935, 3.199, 2.85], [12.081, 3.974, 0.702], [7.601, 10.669, 11.853], [2.67, 0.404, 0.874], [5.393, 6.08, 1.21], [2.262, 4.933, 9.358], [2.006, 6.415, 3.822], [2.708, 1.192, 10.564], [3.57, 3.987, 12.465], [1.167, 6.43, 0.487], [10.493, 2.456, 5.906], [3.111, 9.625, 0.994]], "W": [[8.975, 4.802, 7.37], [10.519, 11.971, 5.445], [12.333, 10.596, 7.192], [5.926, 8.293, 12.192], [7.811, 5.926, 3.253], [7.009, 3.938, 12.035], [7.268, 2.305, 7.524], [7.869, 6.699, 11.436], [5.565, 5.672, 10.543], [9.283, 7.483, 7.006], [6.87, 8.738, 6.902], [10.607, 11.361, 2.679], [4.19, 11.236, 4.835], [3.234, 8.069, 8.827], [6.906, 10.924, 5.509], [0.252, 11.237, 1.749], [6.798, 11.0, 8.483], [9.89, 6.254, 9.68], [3.892, 12.413, 8.017], [10.169, 9.367, 1.123], [4.343, 2.242, 7.84], [5.049, 5.159, 4.798], [0.931, 11.375, 11.925], [0.0, 0.528, 6.045], [4.491, 6.789, 6.835], [2.032, 10.446, 8.729], [9.858, 4.35, 11.492], [10.94, 8.715, 8.564], [7.946, 4.201, 9.641], [8.338, 8.744, 9.333], [9.933, 5.666, 4.994], [1.838, 6.325, 6.788], [11.036, 12.762, 8.102], [4.522, 9.991, 7.209], [9.611, 3.733, 3.037], [9.338, 12.799, 0.866], [5.862, 0.183, 6.401], [2.154, 9.007, 6.167], [5.436, 2.603, 5.291], [12.675, 9.147, 12.664], [7.113, 6.512, 8.502], [12.255, 7.232, 10.53], [9.191, 2.547, 0.681], [12.771, 10.997, 4.502], [11.618, 6.089, 7.739], [4.722, 0.486, 3.614], [8.46, 12.794, 7.328], [12.426, 8.803, 2.324], [12.098, 4.605, 3.587], [5.749, 4.464, 7.543], [5.74, 8.529, 9.518], [0.625, 8.078, 8.336], [2.032, 9.811, 3.714], [10.596, 6.555, 2.431], [2.998, 3.975, 6.159], [7.194, 6.38, 5.744], [1.963, 11.628, 6.294], [1.672, 8.637, 10.892], [8.146, 7.721, 1.125], [10.803, 6.737, 12.65], [9.78, 11.084, 9.581], [3.187, 1.111, 5.617], [3.784, 7.272, 11.401], [0.021, 4.59, 6.061], [7.714, 3.864, 5.169], [12.387, 10.371, 10.049], [1.651, 1.919, 7.546], [5.568, 2.959, 10.055], [10.124, 8.839, 11.314], [5.981, 0.498, 9.293], [8.738, 5.112, 0.878], [1.893, 12.702, 3.697], [9.262, 10.295, 7.032], [0.964, 2.607, 4.732], [0.652, 12.62, 8.832], [10.89, 11.311, 12.258]]}}, "notes_on_the_results": {"known_limit": "A later test found that the cells of amorphous W₇₆La₂₄ have partly unmixed. On average, W is 92% of the atoms in a cell's richer half and 50% in the other, where a random mix would give about 83% and 69%. The means over the cells may therefore depend on their size, and needn't be a uniform film's."}, "run_times": ["melt and quench on the learned potential PET-MAD-S 1.6, 6 runs (100 atoms): 4,806 to 7,398 s each on 4 vCPUs (AMD EPYC, Intel Xeon).", "tight r²SCAN relaxation in our DFT code, 6 runs (100 atoms): 39 to 102 s each on 16 vCPUs (AMD EPYC, Intel Xeon).", "r²SCAN relaxations in our DFT code at a strain of each sign, 18 runs (100 atoms): 83 to 190 s each on 16 vCPUs (AMD EPYC, Intel Xeon)."]}